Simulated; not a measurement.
{"formula": "FeP4", "space_group": "P2_1/c", "property": "relaxed structure and ground state", "method": {"name": "r²SCAN+rVV10", "program": "dft", "in_general": "The crystal is relaxed with density functional theory in a plane-wave PAW code, using r²SCAN+rVV10, with spin. That is r²SCAN, a meta-GGA functional, with the nonlocal rVV10 term for dispersion forces. DFT starts from a learned potential's guess (PET-MAD or PET-OMat) where that lies near the starting structure, and from the starting structure too where the guess goes far. A few collinear magnetic orders are tried wherever a moment survives, and the relaxation keeps the starting symmetry unless such an order lowers it. All this is at 0 K, for perfectly ordered crystals, without zero-point energy, spin–orbit coupling or a Hubbard U.", "caveats": ["r²SCAN puts the magnetic metals Cr, Fe and Co too low in energy beside many of their compounds, so one that has been made can seem unstable, most of all where that element is among its competing phases. In our tests, the formation energies of CoSb, Co₂P, Zr₂Co, HfCo₂, FeGe, FeSi and Cr₃Si lay about 0.1 to 0.2 eV per atom above measured ones, but those of Pt's alloys with Cr or Fe (CrPt₃, FePt, FePt₃ and Fe₃Pt) lay about as far below."]}, "notes": ["r²SCAN puts the magnetic metals Cr, Fe and Co too low in energy beside many of their compounds, so one that has been made can seem unstable, most of all where that element is among its competing phases. In our tests, the formation energies of CoSb, Co₂P, Zr₂Co, HfCo₂, FeGe, FeSi and Cr₃Si lay about 0.1 to 0.2 eV per atom above measured ones, but those of Pt's alloys with Cr or Fe (CrPt₃, FePt, FePt₃ and Fe₃Pt) lay about as far below."], "structure": {"cell": {"a": 4.605, "b": 13.613, "c": 6.979, "beta": 101.56}, "sites": [["Fe", "2a", 0, 0, 0], ["Fe", "4e", 0.1426, 0.1697, 0.3811], ["P", "4e", 0.0717, 0.7249, 0.8647], ["P", "4e", 0.1956, 0.5536, 0.2504], ["P", "4e", 0.2631, 0.6127, 0.6954], ["P", "4e", 0.3454, 0.1072, 0.1462], ["P", "4e", 0.3684, 0.0561, 0.5704], ["P", "4e", 0.493, 0.2195, 0.968]], "relaxed_in": "r²SCAN+rVV10", "starting_structure": "a calculated one from the Materials Project", "before_relaxation": {"space_group": "P2_1/c", "cell": {"a": 4.608, "b": 13.618, "c": 6.985, "beta": 101.53}, "sites": [["Fe", "2a", 0, 0, 0], ["Fe", "4e", 0.1422, 0.1695, 0.3813], ["P", "4e", 0.0733, 0.7249, 0.8643], ["P", "4e", 0.1967, 0.5535, 0.2505], ["P", "4e", 0.264, 0.613, 0.6954], ["P", "4e", 0.3458, 0.1073, 0.1465], ["P", "4e", 0.3687, 0.0559, 0.5707], ["P", "4e", 0.4926, 0.2193, 0.9687]]}}, "values": {"volume_Å3_per_atom": 14.29, "density_g_per_cm3": 4.18, "formation_energy_eV_per_atom": -0.37, "cohesive_energy_eV_per_atom": 4.19, "band_gap_eV": 1.23, "least_direct_gap_eV": 1.26, "magnetic_order": "none"}, "notes_on_the_results": {"notes": ["Relaxed FeP₄: space group P2_1/c, 30 atoms in the primitive cell, 14.29 Å³ per atom, 4.18 g/cm³", "Neighbours: Fe1 and Fe2 have 6 P at 2.16 to 2.32 Å [FeP₆ octahedron, angles 78 to 102°]. P1, P2 and P4 have 2 P at 2.16 to 2.24 Å and 2 Fe at 2.21 to 2.32 Å. P3, P5 and P6 have 3 P at 2.16 to 2.29 Å and 1 Fe at 2.16 to 2.24 Å. The shortest Fe–Fe distance is 3.48 Å.", "Formation energy: −0.370 eV per atom, from ferromagnetic bcc Fe (space group Im-3m) and black P (space group Cmce; measured enthalpies usually start from red P or else from white P, which lies higher).", "Magnetism: no moments survive from a start with parallel spins.", "Band gap (r²SCAN+rVV10): 1.23 eV, indirect, from a point near k = (0.18, 0, −0.4) to a point near k = (0.21, 0, −0.24). At their nearest, the two edges' k-points lie 0.16 Å⁻¹ apart. The least direct gap is 1.26 eV, at a point near k = (0.22, 0, −0.33). Here k is in the reciprocal axes of the conventional cell."]}, "run_times": {"this_calculation": ["The learned potential PET-OMat, first guess at the structure, which DFT may not use (30 atoms): 12 s on 4 vCPUs (AMD EPYC).", "r²SCAN+rVV10 single point, 2 runs (30 atoms): 27 s (20 k-points, spin-polarised) and 29 s (108 k-points) on 16 vCPUs (Intel Xeon).", "r²SCAN+rVV10 relaxation (30 atoms, 20 k-points, 5 steps): 22 s on 16 vCPUs (Intel Xeon).", "r²SCAN+rVV10 single point with band energies, 3 runs (30 atoms, 20 k-points): from 10 s (bands at 37 k-points) to 23 s (bands at 85 k-points) on 16 vCPUs, summing to 52 s.", "Together these used 35 vCPU-minutes."]}}